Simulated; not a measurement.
{"formula": "Hf5Ru4Ag", "space_group": "P4/mmm", "property": "plasma frequency and Fermi velocity", "method": {"name": "r²SCAN", "program": "The DFT code and BoltzTraP2 26.3.1", "known_error": "In our tests on 28 metals, its plasma frequencies missed the measured ones by 13% in the median and were mostly too high, most of all in the magnets Fe and FeSn, at 1.7 and 2.6 times the measured."}, "notes": ["BoltzTraP2 interpolated the bands from 814 irreducible k-points. The sums over the Fermi surface are at 300 K, without spin–orbit coupling. The plasma frequency is Drude's, unscreened. All electrons are taken to have one mean free path λ, which isn't calculated. Correlations that make electrons heavier are left out."], "structure": {"cell": {"a": 3.221, "c": 16.785}, "sites": [["Hf", "1a", 0, 0, 0], ["Hf", "2g", 0, 0, 0.193], ["Hf", "2g", 0, 0, 0.3868], ["Ru", "2h", 0.5, 0.5, 0.0966], ["Ru", "2h", 0.5, 0.5, 0.2912], ["Ag", "1d", 0.5, 0.5, 0.5]], "relaxed_in": "r²SCAN", "starting_structure": "a calculated one from the Alexandria database"}, "values": {"plasma_frequency_eV": 3.68, "rms_fermi_velocity_1e5_m_per_s": 5.33, "resistivity_times_mean_free_path_1e-16_ohm_m2": 20.6, "lowest_plasma_frequency_eV": 2.51, "highest_plasma_frequency_eV": 4.14, "resistivity_times_mean_free_path_along_best_axis_1e-16_ohm_m2": 16.4, "resistivity_times_mean_free_path_along_worst_axis_1e-16_ohm_m2": 41.5}, "ground_state": {"method": "r²SCAN", "program": "dft", "energy_above_hull_meV_per_atom": 47, "magnetic_order": "none"}, "notes_on_the_results": {"notes": ["The plasma frequency is 4.14 eV in the ab plane and 2.51 along c, with a root mean square of 3.68. On their own k-mesh, these sums have 0.32 states per eV and atom at the Fermi level.", "The resistivity times λ is 16.4 × 10⁻¹⁶ Ω m² in the ab plane and 41.5 along c, with a harmonic mean of 20.6."]}, "run_times": {"this_property": ["r²SCAN single point with band energies (10 atoms, 288 k-points, bands at 56 k-points): 33 s on 4 vCPUs (Intel Xeon).", "r²SCAN single point with band energies, 6 runs (10 atoms, 288 k-points): from 7 s (bands at 132 k-points) to 25 s (bands at 814 k-points) on 16 vCPUs (AMD EPYC), summing to 93 s.", "BoltzTraP2, band interpolation and Boltzmann transport, 4 runs (10 atoms, 9 bands): from 3 s (56 irreducible k-points) to 7 s (814 irreducible k-points) on 4 vCPUs (Intel Xeon), summing to 19 s.", "Together these used 28 vCPU-minutes."]}}